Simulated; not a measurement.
{"formula": "Ce3Ni13B2", "space_group": "P6/mmm", "property": "relaxed structure and formation energy", "method": {"name": "r²SCAN", "program": "dft", "known_error": "On magnetic metals in our tests, it missed measured formation enthalpies by 0.08 eV per atom and volumes by 2% on average. Its competing phases and elements may have used any of our builds. Put on one zero, their energies agreed within 0.13 meV per atom in nine of ten, but about one magnetic run in fifty ended in another state."}, "notes": ["A learned potential took the relaxation's first steps, and DFT finished it. No distortion of lower symmetry was looked for, except any that an order of spins or orbitals brings, so the crystal may be unstable against one.", "The hull is built from a list of measured and predicted phases of these elements, in the same method. Most of those were relaxed by a learned potential and then loosely by DFT, which in a few left the potential's cell as it was.", "In our tests the cohesive energies of 22 transition metals missed by 0.4 eV per atom on average, and a compound carries its elements' errors in proportion.", "The states at the Fermi level are averaged over about 0.1 eV.", "A label such as Ce1 counts that element's sites, in the structure's order.", "The formation energy is relative to fcc Ce, ferromagnetic fcc Ni and α-rhombohedral B.", "Our list of phases has no other structure of this formula, so none was compared.", "r²SCAN leaves the 4f electron of trivalent Ce at the Fermi level, which can make an insulator a metal. A partly filled 4f shell has several states in r²SCAN, and a calculation can end in one that is up to 0.1 eV per atom above the lowest.", "The moment on Ce is the spin alone, without the orbital moment, which opposes the spin and is usually larger."], "caution": "Some of these results are doubtful; see the notes after them.", "values": {"formation_energy_eV_per_atom": -0.376, "energy_above_hull_meV_per_atom": 10, "cohesive_energy_eV_per_atom": 5.09, "band_gap_eV": 0.0, "states_at_fermi_level_per_eV_per_atom": 0.89, "unenhanced_sommerfeld_coefficient_mJ_per_K2_per_mol_of_atoms": 2.09, "density_g_per_cm3": 8.75, "volume_Å3_per_atom": 12.71, "magnetic_order": "ferrimagnetic", "kind_of_order_is_decided_in_this_method": false, "net_moment_μB_per_formula_unit": 0.24, "dimensions_of_bonding": 3, "is_polar": false, "nearest_neighbours_Å": {"Ni–B": 2.03, "Ni–Ni": 2.44, "Ce–B": 2.84, "Ce–Ni": 2.84}, "neighbours": {"Ce1": "6 B at 2.84 Å, 12 Ni at 2.86 Å and 2 Ce at 3.63 Å", "Ce2": "18 Ni (6 at 2.84, 6 at 3.07 and 6 at 3.28 Å) and 2 Ce at 3.63 and 3.67 Å", "Ni1": "8 Ni (4 at 2.44 and 4 at 2.46 Å) and 4 Ce at 3.07 Å [icosahedron]", "Ni2": "9 Ni (3 at 2.44, 3 at 2.47 and 3 at 2.84 Å) and 3 Ce at 2.84 Å", "Ni3": "2 B at 2.03 Å (88° apart), 6 Ni (4 at 2.46 and 2 at 2.47 Å) and 4 Ce (2 at 2.86 and 2 at 3.28 Å) [1 more Ni at 2.91 Å]", "B": "6 Ni at 2.03 Å and 3 Ce at 2.84 Å [BNi₆Ce₃ tricapped trigonal prism]"}, "lowest_mixture_of_other_formulas": [{"formula": "CeNi4B", "space_group": "Imma", "share_of_atoms": 0.667, "formation_energy_eV_per_atom": -0.428, "structure_is_by_analogy": true}, {"formula": "CeNi5", "space_group": "P6/mmm", "share_of_atoms": 0.333, "formation_energy_eV_per_atom": -0.299, "structure_is_from": "the Materials Project"}], "energy_above_that_mixture_meV_per_atom": 10}, "structure": {"cell": {"a": 4.916, "c": 10.931}, "sites": [["Ce", "1a", 0, 0, 0], ["Ce", "2e", 0, 0, 0.3322], ["Ni", "3g", 0.5, 0, 0.5], ["Ni", "4h", "1/3", "2/3", 0.3183], ["Ni", "6i", 0.5, 0, 0.1333], ["B", "2c", "1/3", "2/3", 0]], "relaxed_in": "r²SCAN", "before_relaxation": {"source": "a calculated one from the Materials Project", "space_group": "P6/mmm", "cell": {"a": 4.903, "c": 10.952}, "sites": [["Ce", "1a", 0, 0, 0], ["Ce", "2e", 0, 0, 0.3328], ["Ni", "3g", 0.5, 0, 0.5], ["Ni", "4h", "1/3", "2/3", 0.3185], ["Ni", "6i", 0.5, 0, 0.1343], ["B", "2c", "1/3", "2/3", 0]]}}, "notes_on_the_results": {"notes": ["Another order lies about as low in the rougher runs, and the net moment is small, so the kind of order isn't decided.", "The relaxed crystal is itself among the listed phases, one from the Materials Project, and the Materials Project or the COD lists a sample in its space group.", "DFT often gives a metal weak moments that the real one lacks, so this one's may not be real."]}, "run_times": {"relaxation_and_ground_state": ["r²SCAN single point, 2 runs (18 atoms): 18 s (256 k-points, light settings) and 33 s (75 k-points, spin-polarised) on 4 vCPUs (AMD EPYC).", "r²SCAN single point, 11 runs: from 15 s (18 atoms, 256 k-points, spin-polarised, light settings) to 3.6 min (36 atoms, 128 k-points, spin-polarised, light settings) on 16 vCPUs (AMD EPYC), summing to 11 min.", "r²SCAN relaxation, 3 runs: from 25 s (18 atoms, 600 k-points, 4 steps) to 2.4 min (36 atoms, 300 k-points, spin-polarised, 5 steps) on 16 vCPUs (AMD EPYC), summing to 3.2 min.", "r²SCAN single point with band energies (18 atoms, 600 k-points, bands at 104 k-points, spin-polarised): 61 s on 16 vCPUs (AMD EPYC).", "Together these used 4.1 vCPU-hours."]}}